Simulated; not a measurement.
{"formula": "SrTeSe3", "space_group": "Pnma", "property": "point defect", "of": {"defect": "Se vacancy", "site": ["Se", "4c", 0.4711, 0.25, 0.1231]}, "method": {"name": "r²SCAN+rVV10 supercell at one k-point, searched from several starting structures in PBEsol, corrected for its size, and set against HSE06's band edges", "program": "VASP 6.6.1, with our DFT code for the band edges and the permittivity, and pydefect 0.10.1 for the correction", "known_error": "Seven anion vacancies' levels were 0.6 eV from measured ones on average; formation energies were 0.5 eV off for Schottky and Frenkel pairs, nearly all in halides, and a like calculation of neutral oxygen vacancies was 0.8 eV off."}, "notes": ["The remaining notes are on the crystal's structure and ground state.", "The ground state's band edges weren't searched for again with spin–orbit coupling, so its gap with that may be too wide. The ground state's two gaps alone don't show whether spin–orbit coupling has inverted the bands."], "caution": "Some of these results are doubtful; see the notes after them.", "structure": {"cell": {"a": 8.624, "b": 4.186, "c": 14.919}, "sites": [["Sr", "4c", 0.0916, 0.25, 0.1743], ["Te", "4c", 0.3311, 0.25, 0.9357], ["Se", "4c", 0.1867, 0.25, 0.7819], ["Se", "4c", 0.3603, 0.25, 0.4996], ["Se", "4c", 0.4711, 0.25, 0.1231]], "relaxed_in": "r²SCAN+rVV10", "starting_structure": "a calculated one from the Alexandria database"}, "values": {"host_band_gap_eV": 0.35, "stable_charges": [2, 0], "further_charges_may_be_stable": true, "transition_levels": [{"charges": "+2/0", "above_valence_band_eV": 0.16, "below_conduction_band_eV": 0.18}], "formation_energy_with_fermi_level_at_valence_band_top_eV": {"+2": 0.37, "0": 0.69}, "formation_energy_with_fermi_level_in_mid_gap_eV": 0.69, "growth_for_these_energies": {"favours_the_defect": "most", "chemical_potentials_from_elements_at_0_K_eV": {"Se": -0.01}, "in_equilibrium_with": ["the phases into which the crystal would decompose, in its place", "solid Te₂Se from our own calculations", "solid TeSe₂ from the Materials Project"]}}, "ground_state": {"method": "r²SCAN+rVV10", "program": "our DFT code", "energy_above_hull_meV_per_atom": 23, "magnetic_order": "none"}, "notes_on_the_results": {"notes": ["Charges from +2 to 0 were calculated, in a supercell of 60 atoms whose images lie 9.6 Å apart. There, at one mean-value k-point, away from Γ, VASP relaxed ten defect structures with PBEsol, and then, with r²SCAN+rVV10, the best at each charge that the defect held. A relaxation stops, often at its first step in the second functional, once it is predicted to gain under 4 meV more in the first or 8 meV in the second, and that gain is counted. One that runs out of steps may have up to 50 meV left. The size correction (after Kumagai and Oba) uses a static permittivity taken as 25 to over 200 by axis. In our DFT code's perturbation theory with r²SCAN a polar vibration is too near zero in frequency to fix the permittivity, and that vibration is taken as real and very soft. That functional gives this crystal a direct gap of only 0.37 eV, so the permittivity is a rough one, from a coarse k-mesh that avoids the points of high symmetry. Of three sites it is on the one that is lowest at a charge of +2, by 0.16 and 0.57 eV in PBEsol. Its other charges were started only there, and on another site its levels may differ.", "Aligned by the mean electrostatic potential, HSE06's valence-band top lies 0.12 eV below r²SCAN+rVV10's, and its conduction-band bottom 0.05 eV above r²SCAN+rVV10's, whose gap is 0.17 eV with the supercell's settings. These values leave out spin–orbit coupling, which narrows the ground state's gap by 0.06 eV. Unless it is said below, a deep level stays put while those edges move, so its depth changes by that edge's shift.", "The level (+2/0) takes more than one electron at once (negative U), and there the charge +1 lies 0.18 eV higher by a hydrogen-like estimate.", "At a charge of +2, its 3 nearest Te (at first 2.84 to 3.05 Å away) move by under 0.05 Å on average, its 2 nearest Sr (at first 3.20 to 3.36 Å away) move about 0.1 Å outwards, and its 2 nearest Se (at first 3.44 Å away) move about 0.1 Å inwards. At a charge of 0, its 3 nearest Te (at first 2.84 to 3.05 Å away) move by up to 0.1 Å outwards and 0.4 Å inwards, its 2 nearest Sr (at first 3.20 to 3.36 Å away) move about 0.1 Å outwards, and its 2 nearest Se (at first 3.44 Å away) move about 0.05 Å inwards.", "These energies put the crystal 8 meV per atom above its competing phases of other formulas, which is within the functional's error, so it is taken as level with them, which narrows the chemical potentials' range or fixes them.", "No run was made at a negative charge, since the search stops where PBEsol shows no level of the defect's own for more electrons, so such a state isn't ruled out. That near the valence-band top, and at so high a charge, (+2/0) may not lie in the gap at all, given the error of the correction for the cell's size.", "The remaining notes are on the crystal's structure and ground state.", "The crystal lies 23 meV per atom above another structure of this formula, one built by analogy with a form of SrBiSe₃, in space group P2_12_12_1.", "In r²SCAN+rVV10, a gap as narrow as this crystal's is often half the real one, or less."]}, "run_times": {"this_property": ["Our DFT code, r²SCAN single point, 2 runs (20 atoms): 15 s (16 k-points) and 29 s (72 k-points) on 4 vCPUs (AMD EPYC).", "Our DFT code, r²SCAN single point with band energies, 4 runs (20 atoms, 48 k-points): from 12 s (bands at 11 k-points) to 28 s (bands at 80 k-points) on 16 vCPUs (AMD EPYC), summing to 70 s.", "Our DFT code, r²SCAN single point with band energies (20 atoms, 32 k-points, bands at 4 k-points): 33 s on 4 vCPUs (Intel Xeon).", "Our DFT code, HSE06 single point with band energies, 3 runs (20 atoms, 32 k-points): from 7.7 min (bands at 8 k-points) to 8.8 min (bands at 7 k-points) on 32 vCPUs (Intel Xeon), summing to 24 min.", "Our DFT code, r²SCAN DFPT permittivity and Born charges with their ground state (20 atoms, 24 k-points): 16 min on 16 vCPUs (Intel Xeon).", "Our DFT code, r²SCAN DFPT Γ-point phonons with their ground state (20 atoms, 24 k-points): 89 min on 16 vCPUs (Intel Xeon).", "pydefect, finite-size charge corrections, 12 runs: 2 to 12 s each on 4 vCPUs, summing to 48 s.", "Its runs, timed or not, include those on the perfect crystal, and any on an element, but not those behind its hull of competing phases."]}}